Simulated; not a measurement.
{"formula": "Li7SbO6", "space_group": "R3", "property": "effective masses", "method": {"name": "r²SCAN without spin–orbit coupling or phonons, as the bare bands' conductivity masses, averaged over each edge's carriers at 300 K", "program": "The DFT code and BoltzTraP2 26.3.1", "known_error": "We have no test on bands as narrow as its holes', whose masses depend strongly on the functional, and whose real carriers often hop as small polarons, while in our tests the electrons' masses of 12 semiconductors were 8% off HSE06's."}, "notes": ["A carrier's mass is the harmonic mean over directions.", "The distance to the next band is the least at one k-point, among the states within 0.1 eV of the edge.", "Coordinates of k are in the reciprocal axes of the conventional cell.", "The remaining notes are on the crystal's structure and ground state.", "A real form can lie above another if it is made at high pressure or temperature. DFT can also misrank two forms, as r²SCAN puts rutile above anatase, and hcp Co above bcc.", "The gap in r²SCAN is typically 20 to 30% too narrow, by our tests."], "values": {"electron_mass_mₑ": 0.69, "electron_masses_by_direction_mₑ": {"in the ab plane": 0.72, "along c": 0.62}, "electron_density_of_states_mass_mₑ": 0.67, "effective_density_of_conduction_states_at_300_K_per_cm3": 1.4e+19, "conduction_bottom_at": "Γ", "distance_to_the_next_conduction_band_eV": 3.12, "hole_mass_mₑ": 14, "hole_masses_by_direction_mₑ": {"in the ab plane": 14, "along c": 13}, "hole_density_of_states_mass_mₑ": 26, "effective_density_of_valence_states_at_300_K_per_cm3": 3.3e+21, "valence_top_at": "near k = (0.28, −0.14, 0.67)", "distance_to_the_next_valence_band_eV": 0.0}, "structure": {"cell": {"a": 5.535, "c": 14.513}, "sites": [["Li", "3a", 0, 0, 0], ["Li", "9b", 0.0058, 0.3906, 0.4609], ["Li", "9b", 0.0161, 0.7322, 0.565], ["Sb", "3a", 0, 0, 0.3475], ["O", "9b", 0.0484, 0.6738, 0.0962], ["O", "9b", 0.0573, 0.3538, 0.9325]], "relaxed_in": "r²SCAN", "starting_structure": "a calculated one from the Materials Project"}, "ground_state": {"method": "r²SCAN", "program": "dft", "energy_above_hull_meV_per_atom": 23, "magnetic_order": "none"}, "notes_on_the_results": {"notes": ["The remaining notes are on the crystal's structure and ground state.", "Another structure of this formula, one from the Materials Project in space group P1, lies 17 meV per atom below the crystal."]}, "run_times": {"this_property": ["r²SCAN single point with band energies, 2 runs (14 atoms, 4×4×4 k-mesh): 8 s (bands at 1 k-point) and 15 s (bands at 74 k-points) on 4 vCPUs (AMD EPYC).", "r²SCAN single point with band energies, 4 runs (14 atoms, 4×4×4 k-mesh): from 8 s to 11 s (both of those: bands at 320 k-points) on 16 vCPUs (AMD EPYC), summing to 39 s.", "BoltzTraP2, band interpolation and Boltzmann transport (14 atoms, 6 bands, 499 irreducible k-points): 13 s on 4 vCPUs (AMD EPYC).", "Together these used 13 vCPU-minutes."]}}